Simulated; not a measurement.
{"formula": "CuCdBr4", "space_group": "P2_1/c", "property": "magnetic ground state among collinear orders", "method": {"name": "r²SCAN+U+rVV10 (U = 3 eV on Cu)", "program": "dft", "known_error": "It can choose the wrong order, or give one to a crystal that really has none, and on three antiferromagnets of divalent Cu in our tests, r²SCAN with a U made the strongest coupling 1.3 to 1.9 times the measured one. Its competing phases and elements may have used any of our builds. Put on one zero, their energies agreed within 0.13 meV per atom in nine of ten, but about one magnetic run in fifty ended in another state."}, "notes": ["The moments are spins alone, and a site's is that within a sphere whose radius is about 0.4 of its atom's shortest bond.", "A label such as Br1 counts that element's sites, in the structure's order.", "In our tests on five chlorides and bromides, the gap in r²SCAN with a U was up to 1.5 eV too narrow."], "caution": "Some of these results are doubtful; see the notes after them.", "structure": {"cell": {"a": 6.571, "b": 3.952, "c": 13.692, "beta": 116.59}, "sites": [["Cu", "2a", 0, 0, 0], ["Cd", "2d", 0.5, 0, 0.5], ["Br", "4e", 0.1889, -0.0012, 0.879], ["Br", "4e", 0.2787, 0.5951, 0.1247]], "relaxed_in": "r²SCAN+U+rVV10 (U = 3 eV on Cu)", "starting_structure": "a calculated one from the Alexandria database"}, "values": {"magnetic_order": "antiferromagnetic", "kind_of_order_is_decided_in_this_method": true, "net_moment_μB_per_formula_unit": 0.0, "site_moments_μB": {"Cu": [0.49, -0.49], "Br1": [0.08, -0.08], "Br2": [0.09, -0.09]}, "list_of_orders": [{"order": "the ground state's order (spins opposed in none of the Cu–Cu pairs at 3.95 Å, all at 6.57 Å and all at 7.13 Å)", "energy_meV_per_magnetic_atom": -2.2}, {"order": "spins opposed in none of the Cu–Cu pairs at 3.95 Å, all at 6.57 Å and half at 7.13 Å", "energy_meV_per_magnetic_atom": -1.6}, {"order": "spins opposed in all of the Cu–Cu pairs at 3.95 Å, none at 6.57 Å and half at 7.13 Å", "energy_meV_per_magnetic_atom": -1.4}, {"order": "spins opposed in none of the Cu–Cu pairs at 3.95 Å, all at 6.57 Å and none at 7.13 Å", "energy_meV_per_magnetic_atom": -1.0}, {"order": "parallel spins", "energy_meV_per_magnetic_atom": 0}]}, "ground_state": {"method": "r²SCAN+U+rVV10", "program": "dft", "energy_above_hull_meV_per_atom": 28}, "notes_on_the_results": {"notes": ["By their coarse meshes of k-points, the list's energies can be several meV off.", "Spins are parallel out to 3.95 Å, and opposed in all of the Cu–Cu pairs at 6.57 Å and in all at 7.13 Å. The spins form alternating (1 0 −2) layers, 5.7 Å apart.", "This is the lowest state found from 14 collinear starts. The list's distances and energies, per Cu, are from rougher runs with fewer k-points, on the structure relaxed from parallel spins. With the two compared states relaxed and with the full k-points, this state lies 2.3 meV per Cu below parallel spins. The list leaves out further states, from −0.4 up.", "The electrons with a U may settle in several states, and this is the lowest that a search found in this cell."]}}